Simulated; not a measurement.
{"formula": "Mg8IrSn2", "space_group": "Immm", "property": "electric field gradients and quadrupole couplings", "method": {"name": "r²SCAN", "program": "dft", "known_error": "These runs use's own PAW data, which differ from the ground state's."}, "notes": ["The gradients are for atoms at rest. Vzz is the tensor's principal value of largest size. A coupling is the size of eQVzz/h, for the isotope's tabulated quadrupole moment Q (Stone, IAEA, INDC(NDS)-0833, 2021). A site's number counts its element's sites in the structure's order.", "Spin–orbit coupling is left out, which can move the gradients at and beside Ir and Sn. In our tests it moved some heavy elements' by next to nothing, and Bi's in Bi₂Se₃ by over half."], "caution": "Some of these results are doubtful; see the notes after them.", "values": {"sites": {"Mg1": {"Vzz_1e21_V_per_m2": -1.94, "asymmetry": 0.03, "isotope": "25Mg", "quadrupole_coupling_size_MHz": 9.34, "highest_NQR_line_MHz": 2.8}, "Mg2": {"Vzz_1e21_V_per_m2": 1.09, "asymmetry": 0.18, "isotope": "25Mg", "quadrupole_coupling_size_MHz": 5.26, "highest_NQR_line_MHz": 1.57}, "Mg3": {"Vzz_1e21_V_per_m2": -1.97, "asymmetry": 0.81, "isotope": "25Mg", "quadrupole_coupling_size_MHz": 9.5, "highest_NQR_line_MHz": 2.59}, "Ir": {"Vzz_1e21_V_per_m2": -14.5, "asymmetry": 0.23, "Vzz_axis": "along b", "isotope": "191Ir", "quadrupole_coupling_size_MHz": 287, "highest_NQR_line_MHz": 145}, "Sn": {"Vzz_1e21_V_per_m2": 3.28, "asymmetry": 0.93}}}, "structure": {"cell": {"a": 4.711, "b": 6.898, "c": 14.314}, "sites": [["Mg", "4g", 0, 0.2252, 0], ["Mg", "4i", 0, 0, 0.174], ["Mg", "8l", 0, 0.2428, 0.3663], ["Ir", "2b", 0, 0.5, 0.5], ["Sn", "4j", 0.5, 0, 0.3205]], "relaxed_in": "r²SCAN", "starting_structure": "a calculated one from the Alexandria database"}, "ground_state": {"method": "r²SCAN", "program": "dft", "energy_above_hull_meV_per_atom": 52, "magnetic_order": "none"}, "notes_on_the_results": {"notes": ["By Löwdin's projections in the DFT code, Ir's d orbitals hold 8.78 electrons, and dxy + dx²−y² − (dxz + dyz)/2 − dz² is −0.08, with z along the axis of Vzz. These counts move charge from anions to cations, so they compare only between sites with like neighbours, and to about 0.03 electron. A positive imbalance makes Vzz more positive, but uneven p orbitals, which aren't counted, often outweigh it.", "The gradient at Ir is less sure than the known error says.", "At Mg1, Mg2, Mg3 and Sn, a coarser mesh of k-points may change the gradient by up to a quarter, or by 0.04 × 10²¹ V/m² where it is small.", "Where the asymmetry is near 1, Vzz's sign and axis say little.", "The remaining notes are on the crystal's structure and ground state.", "The crystal's relaxation began in space group C2/m with 11 atoms in the primitive cell, and ended within 0.03 Å of the higher symmetry of space group Immm."]}, "run_times": {"this_property": ["r²SCAN single point with electric field gradients (11 atoms, 960 k-points): 2.4 min on 4 vCPUs (Intel Xeon).", "r²SCAN single point with electric field gradients on a coarser k-mesh as a check (11 atoms, 432 k-points): 42 s on 4 vCPUs (Intel Xeon).", "r²SCAN single point (11 atoms, 432 k-points): 11 s on 16 vCPUs (AMD EPYC).", "Together these used 15 vCPU-minutes."]}}